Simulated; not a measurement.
{"step": "Al(N(CH3)2)F* → AlF* + N(CH3)2*", "face": "D0₂₃-ZrAl₃(110)", "about": "Part of a network of reactions for the thermal atomic layer deposition of ZrAl3 on itself. The slab was cut from the crystal at rev-vdW-DF2's lattice (a = 4.007, c = 17.296 Å), and is 8.6 Å thick, with its lowest 57% of atoms held and Al outermost. In rev-vdW-DF2 it had the lowest surface energy of 26 endings of 5 low-index faces that aren't polar, each in its smallest cell, at chemical potentials midway between those of the film's equilibria with its two neighbouring solids. In rev-vdW-DF2's tests of this slab with Cl, CO and an adatom, a finer k-mesh than the energies' moved an energy of adsorption by up to 0.03 eV (1.9%), a wider cell (where the site was the same) by 0.01 eV (0.7%), and more held layers by 0.05 eV (3.6%), where the percentages are of those energies' mean size. The film is taken to be this form of the crystal, though it may grow in another, or be amorphous.", "method": "Plane-wave PAW DFT in our DFT code. rev-vdW-DF2 made the structures and vibrations, from starts that learned potentials proposed, and r²SCAN+rVV10, optB88-vdW and RPBE are single points on those structures. optB88-vdW is close kin to rev-vdW-DF2, so their agreement shows little, and RPBE has no dispersion, so it binds large fragments too weakly. A star marks what is adsorbed. Each fragment is alone in its cell on a clean face, where a film that grows is crowded and rough. Energies are electronic, with no zero-point energy unless they say so. The slab is Al66Zr18, with its lowest 48 atoms held, in a cell of 1.47 nm² by 25 Å, with a dipole correction. Its k-mesh is 2×2 shifted for structures and 3×3 shifted for energies, which are extrapolated from a Gaussian smearing of 0.2 eV. Each energy had a search for lower electronic states. rev-vdW-DF2's also tested for a magnet, and the other methods have spin only where it found one. Wavenumbers are with the slab held still, so by the reduced mass the stretch of a bond to one of its atoms is too low, by up to about half where that atom is much the lighter. Reactants and products are each at their lowest found, and apart, from runs that aren't among those timed here. Atoms count as bonded within 1.22 times the sum of their covalent radii plus 0.1 Å, and hollows of different stacking aren't told apart.", "search": "The learned potential PET-MAD began 18 scans and 40 guesses with the bonds half made, and refined the lowest, which it also tried at 24 other places. Another learned potential climbed from 32 copies of the lowest tops. DFT tried 2 of the lowest paths, and a lower one may exist. Moves between sites and conformers are taken to be faster than the step. One calculator jumped between all these structures, which is the likely cause of any warning on its trajectory's energy.", "known_errors": ["Against 15 barriers of small molecules on Ru, Rh, Ir and NiAl, derived from measurements (three are those of functionals that match molecular beams, one of them RPBE), the mean absolute error was 0.41 eV (46% of the mean size) in rev-vdW-DF2, 0.50 (55%) in r²SCAN+rVV10, 0.35 (39%) in optB88-vdW and 0.16 (18%) in RPBE. On average rev-vdW-DF2 put the 7 from the gas 0.56 eV (77%) too low, the 5 splittings on the surface 0.29 eV (31%) too low and the 3 recombinations 0.28 eV (22%) too high. In rev-vdW-DF2, 29 differences between them of over 0.2 eV (0.87 on average) were 58% off, and 86% had the right sign. So rev-vdW-DF2 missed our pass mark (0.2 eV and 25%, with differences under 50% off and 85% right in sign). RPBE met it. Trends between faces are barely tested. No measured case had a halogen, a precursor or a large ligand, or was on Mo or a silicide.", "In all 26 whole reactions that were checked against tabulated enthalpies (of metal halides, carbonyls and RuO₄), all four methods put the way from the gaseous precursor to the film too far uphill, by a mean 1.6 to 1.9 eV a molecule (47% to 57% of the mean size). Their spread doesn't show this error, and how it's shared among the steps is unknown.", "A random 162 steps were searched again on PET-MAD alone, about three times as hard and from another seed. In rev-vdW-DF2 its top was over 0.1 eV lower (about 14% of a typical barrier) in 24, and that much higher in 11. Only 10 of the lower ones were converged saddles that lead to the products, and those were at most 0.5 eV lower.", "As a test of the program alone, VASP made r²SCAN+rVV10 single points on the same structures for 1099 steps of smaller fragments without spin. Its barriers differed from our DFT code's by a mean 0.004 eV (0.6% of their mean size), and by at most 0.03."], "outcome": "The top is a saddle that was converged on DFT's forces, with a negative curvature along its mode. DFT relaxations from its two sides gave the structures before and after it. Those could stop at 0.05 eV/Å, so either may be a shelf and no true minimum.", "top_above_the_reactants_eV": {"rev-vdW-DF2": 0.88, "r²SCAN+rVV10": 0.95, "optB88-vdW": 0.89, "RPBE": 0.78, "range": "0.17 eV, 19% of their mean size (0.07 eV without RPBE)"}, "reaction_energy_eV": {"rev-vdW-DF2": 0.16, "r²SCAN+rVV10": 0.1, "optB88-vdW": 0.2, "RPBE": 0.08, "range": "0.12 eV, 89% of their mean size (0.10 eV without RPBE)", "signs": "agree"}, "rates": {"about": "By transition-state theory, at kT/h over the highest in free energy of the top and the two sides, with no tunnelling, diffusion or count of equivalent paths. Where two fragments meet, a constant is per site, and is to be multiplied by both coverages. The adsorbate's atoms vibrate harmonically on a rigid slab, with imaginary modes and those under 50 cm⁻¹ raised to that, which understates the entropy of what is loosely bound.", "°C": [200, 300, 400], "forward": {"rev-vdW-DF2_zero_point_change_to_the_top_eV": -0.04, "rev-vdW-DF2_prefactor_over_the_top_at_300_°C_per_s": "2.0e+13", "log10_rate_constant_per_s": {"rev-vdW-DF2": [4.4, 6.0, 7.1], "r²SCAN+rVV10": [3.5, 5.3, 6.5], "optB88-vdW": [4.2, 5.8, 7.0], "RPBE": [5.3, 6.8, 7.8], "range": [1.8, 1.5, 1.3], "range_without_RPBE": [0.9, 0.7, 0.6]}}, "backward": {"rev-vdW-DF2_zero_point_change_to_the_top_eV": -0.03, "rev-vdW-DF2_prefactor_over_the_top_at_300_°C_per_s": "1.2e+13", "log10_rate_constant_per_s": {"rev-vdW-DF2": [5.7, 7.0, 8.0], "r²SCAN+rVV10": [4.2, 5.8, 6.9], "optB88-vdW": [6.0, 7.3, 8.1], "RPBE": [5.8, 7.1, 8.0], "range": [1.8, 1.5, 1.2], "range_without_RPBE": [1.8, 1.5, 1.2]}}}, "in_rev-vdW-DF2": {"apart": {"Al(N(CH3)2)F*": "Al to 4 Al and 1 Zr; N to 1 Al", "AlF*": "Al to 5 Al", "N(CH3)2*": "N to 2 Al"}, "along_the_path": {"before": {"eV_against_the_top_on_the_structures_mesh": -0.78, "parting_Al1–N6_Å": 1.97, "bonded": "Al to 4 Al and 1 Zr; N to 1 Al"}, "top": {"eV_against_the_top_on_the_structures_mesh": 0.0, "parting_Al1–N6_Å": 2.98, "bonded": "Al to 4 Al and 1 Zr; N to 1 Al"}, "after": {"eV_against_the_top_on_the_structures_mesh": -0.76, "parting_Al1–N6_Å": 3.96, "bonded": "Al to 4 Al and 1 Zr; N to 2 Al"}}, "at_the_top": {"bonds_to_the_slab_Å": {"Al1–Zr(s)": [2.67], "Al1–Al(s)": [2.85, 2.87, 2.99, 3.13], "N6–Al(s)": [1.86]}, "own_bonds_Å": {"C2–N6": 1.46, "N6–C7": 1.46, "Al1–F11": 1.67}, "bader_charge_e": -0.93, "bader_charges_e": {"Al1": 0.71, "C2": 0.33, "N6": -1.39, "C7": 0.32, "F11": -0.88}, "work_function_eV": {"clean": 4.21, "with_it": 4.27}, "d_band_centre_of_the_bonded_atoms_when_clean_eV": 1.24, "largest_move_of_a_slab_atom_Å": 0.16, "wavenumbers_cm-1": "138i 54 68 83 108 130 139 172 206 221 235 268 286 489 791 932 1038 1070 1115 1129 1226 1388 1409 1415 1427 1442 1462 2863 2871 2905 2913 2959 2986", "structure_Å": "Al1 0.00 0.00 1.19; C2 3.52 -0.82 2.84; H3 2.85 -1.04 3.69; H4 4.46 -0.41 3.25; H5 3.75 -1.77 2.33; N6 2.90 0.11 1.91; C7 2.60 1.38 2.56; H8 3.52 1.86 2.96; H9 1.91 1.24 3.42; H10 2.13 2.09 1.86; F11 -0.34 0.07 2.83; Zr(s) 0.16 0.08 -1.47; Al(s) 2.64 -0.42 0.14; Al(s) 0.69 -2.50 0.03; Al(s) -2.49 0.64 -0.32; Al(s) -0.43 2.71 -0.31"}}, "run_times": ["a search for a fragment's poses with the learned potential PET-MAD (95 atoms): 641 s on 16 vCPUs (Intel Xeon).", "a search for a step's saddles with the learned potential PET-MAD (95 atoms): 856 s on 16 vCPUs (Intel Xeon).", "rev-vdW-DF2 search for a saddle and its ends in our DFT code, with the learned potential PET-MAD choosing the steps (95 atoms): 743 s on 16 vCPUs (Intel Xeon).", "rev-vdW-DF2 relaxation of a slab in our DFT code (84 atoms): 34 s on 16 vCPUs (Intel Xeon).", "rev-vdW-DF2 single point on a slab in our DFT code, with a search for lower electronic states, 3 runs (84 to 95 atoms): 63 to 272 s each on 16 vCPUs (AMD EPYC, Intel Xeon).", "r²SCAN+rVV10 single point on a slab in our DFT code, with a search for lower electronic states, 2 runs (84 to 95 atoms): 99 to 161 s each on 16 vCPUs (AMD EPYC, Intel Xeon).", "optB88-vdW single point on a slab in our DFT code, with a search for lower electronic states, 2 runs (84 to 95 atoms): 56 to 70 s each on 16 vCPUs (AMD EPYC, Intel Xeon).", "RPBE single point on a slab in our DFT code, with a search for lower electronic states, 2 runs (84 to 95 atoms): 31 to 72 s each on 16 vCPUs (AMD EPYC, Intel Xeon).", "searches for saddles and their ends with a learned potential, and not DFT (95 atoms): 38 s on one shared H100.", "rev-vdW-DF2 force constants of an adsorbate by finite differences in our DFT code, 2 runs (95 atoms): 556 to 719 s each on 16 vCPUs (AMD EPYC, Intel Xeon)."]}